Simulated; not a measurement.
{"formula": "Zr8C3Bi2N3", "space_group": "P-3m1", "property": "relaxed structure and formation energy", "method": {"name": "r²SCAN", "program": "dft", "known_error": "On compounds other than oxides and halides in our tests, it missed measured formation enthalpies by 0.06 eV per atom and volumes by 1.6% on average. Its competing phases and elements may have used any of our builds. Put on one zero, their energies agreed within 0.13 meV per atom in nine of ten, but about one magnetic run in fifty ended in another state."}, "notes": ["A learned potential took the relaxation's first steps, and DFT finished it. No distortion of lower symmetry was looked for, except any that an order of spins or orbitals brings, so the crystal may be unstable against one.", "The values with spin–orbit coupling rest on a further run, with no atom moved. All the others leave it out.", "The hull is built from a list of measured and predicted phases of these elements, in the same method. Most of those were relaxed by a learned potential and then loosely by DFT, which in a few left the potential's cell as it was.", "In our tests the cohesive energies of 22 transition metals missed by 0.4 eV per atom on average, and a compound carries its elements' errors in proportion.", "Without spin–orbit coupling, which lowers free atoms of Tl, Pb, Bi and Po, the cohesive energy is too high.", "The states at the Fermi level are averaged over about 0.1 eV.", "A label such as Zr1 counts that element's sites, in the structure's order.", "Our list of phases has no other structure of this formula, so none was compared."], "values": {"formation_energy_eV_per_atom": -1.171, "energy_above_hull_meV_per_atom": 98, "cohesive_energy_eV_per_atom": 6.63, "band_gap_eV": 0.0, "states_at_fermi_level_per_eV_per_atom": 0.36, "unenhanced_sommerfeld_coefficient_mJ_per_K2_per_mol_of_atoms": 0.85, "density_g_per_cm3": 8.26, "volume_Å3_per_atom": 15.41, "magnetic_order": "none", "formation_energy_with_spin_orbit_eV_per_atom": -1.162, "band_gap_with_spin_orbit_eV": 0.0, "states_at_fermi_level_with_spin_orbit_per_eV_per_atom": 0.37, "dimensions_of_bonding": 3, "is_polar": false, "nearest_neighbours_Å": {"Zr–C": 2.26, "Zr–N": 2.29, "Zr–Bi": 3.12}, "neighbours": {"Zr1": "3 C at 2.26 Å, 3 Bi at 3.13 Å and 9 Zr (3 at 3.25 and 6 at 3.36 Å)", "Zr2": "3 N at 2.31 Å, 3 Bi at 3.12 Å and 9 Zr (3 at 3.13 and 6 at 3.36 Å)", "Zr3": "6 C (3 at 2.34 and 3 at 2.42 Å) and 12 Zr (3 at 3.25, 3 at 3.26 and 6 at 3.36 Å) [ZrC₆ octahedron]", "Zr4": "6 N (3 at 2.29 and 3 at 2.36 Å) and 12 Zr (3 at 3.13, 3 at 3.30 and 6 at 3.36 Å) [ZrN₆ octahedron, angles 87 to 95°]", "C1 and C2": "6 Zr at 2.26 to 2.42 Å", "Bi": "6 Zr (3 at 3.12 and 3 at 3.13 Å) and 6 Bi at 3.36 Å [anticuboctahedron]", "N1": "6 Zr at 2.36 Å", "N2": "6 Zr (3 at 2.29 and 3 at 2.31 Å)"}, "lowest_mixture_of_other_formulas": [{"formula": "Zr2CN", "space_group": "I4_1/amd", "share_of_atoms": 0.75, "formation_energy_eV_per_atom": -1.534, "structure_is_from": "our own calculations"}, {"formula": "ZrBi", "space_group": "Cmcm", "share_of_atoms": 0.25, "formation_energy_eV_per_atom": -0.477, "structure_is_from": "the Materials Project"}], "energy_above_that_mixture_meV_per_atom": 98}, "structure": {"cell": {"a": 3.357, "c": 25.25}, "sites": [["Zr", "2c", 0, 0, 0.1554], ["Zr", "2c", 0, 0, 0.3497], ["Zr", "2d", "1/3", "2/3", 0.0519], ["Zr", "2d", "1/3", "2/3", 0.447], ["C", "1a", 0, 0, 0], ["C", "2d", "1/3", "2/3", 0.8905], ["Bi", "2d", "1/3", "2/3", 0.2529], ["N", "1b", 0, 0, 0.5], ["N", "2d", "1/3", "2/3", 0.6009]], "relaxed_in": "r²SCAN", "before_relaxation": {"source": "a calculated one from the Open Quantum Materials Database", "space_group": "P-3m1", "cell": {"a": 3.362, "c": 25.358}, "sites": [["Zr", "2c", 0, 0, 0.1546], ["Zr", "2c", 0, 0, 0.3492], ["Zr", "2d", "1/3", "2/3", 0.0516], ["Zr", "2d", "1/3", "2/3", 0.4471], ["C", "1a", 0, 0, 0], ["C", "2d", "1/3", "2/3", 0.8913], ["Bi", "2d", "1/3", "2/3", 0.252], ["N", "1b", 0, 0, 0.5], ["N", "2d", "1/3", "2/3", 0.6023]]}}, "notes_on_the_results": {"notes": ["Through its 0 to 6 C and 0 to 6 N, each Zr shares edges with 3 to 12 Zr, and corners with 6 to 9 Zr (Zr–C/N–Zr 93 to 180°). That count leaves out Bi.", "The formation energy is relative to ω-Zr (lower in r²SCAN than its usual form), graphite, rhombohedral Bi and N₂ molecules.", "No lower state came from starting with parallel or opposed spins."]}, "run_times": {"relaxation_and_ground_state": ["The learned potential PET-MAD, first guess at the structure, which DFT may not use (16 atoms): 14 s on 4 vCPUs (AMD EPYC).", "r²SCAN single point, 8 runs (16 atoms): from 10 s (242 k-points, light settings) to 34 s (144 k-points, spin-polarised, light settings) on 4 vCPUs (Intel Xeon), summing to 2.5 min.", "r²SCAN single point, 5 runs: from 6 s (16 atoms, 450 k-points) to 50 s (32 atoms, 144 k-points, spin-polarised, light settings) on 16 vCPUs, summing to 2.0 min.", "r²SCAN relaxation (16 atoms, 225 k-points, 9 steps): 9 s on 16 vCPUs (AMD EPYC).", "r²SCAN single point with band energies (16 atoms, 225 k-points, bands at 102 k-points): 7 s on 16 vCPUs (AMD EPYC).", "r²SCAN single point with density of states (16 atoms, 144 k-points, 1,152-point k-mesh for the density of states): 7 s on 16 vCPUs (AMD EPYC).", "r²SCAN+SOC single point with density of states (16 atoms, 144 k-points, 1,152-point k-mesh for the density of states): 47 s on 16 vCPUs (Intel Xeon).", "Together these used 62 vCPU-minutes."]}}